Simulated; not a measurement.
{"formula": "IrGaGe2", "space_group": "Cmcm", "property": "orbital make-up of the electronic states", "method": {"name": "r²SCAN, with Löwdin's projections of the states", "program": "our DFT code", "known_error": "In our tests on 61 crystals, our DFT code and VASP agreed within 0.05 eV on a centre and 1 point on a share nine times in ten, but another choice of orbitals often changes a share by 10 to 60% of itself, and typically moves a centre by 0.1 eV, or by 0.3 for an early metal's d and 0.7 for a metal's p."}, "notes": ["Our DFT code projects the states on free atoms' orbitals, made orthogonal by Löwdin's method, and our own script averages over energy, so counts and shares are approximate.", "A shell's centre is the mean energy of the middle 80% of its filled states, over all its element's atoms, and its marks are the means around their 10% and 90% points. Its count includes its share of the bonds, so a formally empty shell has one too.", "Energies are from the Fermi level, and states are counted down to −12 eV, or −17 for Ga 4s, Ga 4p, Ge 4s and Ge 4p. A shell may have gaps between its marks, so its centre is a mean and needn't be a level. Weight in a distant band can pull a mark far out, and the centre too.", "Densities of states are of both spins, and are converged to about 5%, except beside narrow peaks and in dips. Those at the Fermi level are averaged over about 0.1 eV, so beside a steep edge they take in its tail.", "The rest of the states lies in shells that aren't named, such as most elements' outer s, or in no orbital, as between the atoms. Most metals' empty p shells aren't projected on, so their neighbours' counts and shares take in part of that weight.", "These states are calculated without spin–orbit coupling, which would split Ir 5d."], "structure": {"cell": {"a": 3.928, "b": 8.562, "c": 7.856}, "sites": [["Ir", "4c", 0, 0.2081, 0.25], ["Ga", "4c", 0, 0.9144, 0.25], ["Ge", "8f", 0, 0.3606, 0.5448]], "relaxed_in": "r²SCAN", "starting_structure": "a calculated one from the Alexandria database"}, "values": {"filled_shells": {"Ir 5d": {"electrons_per_atom": 8.0, "centre_eV": -3.98, "lower_mark_eV": -6.6, "upper_mark_eV": -2.0}, "Ga 4s": {"electrons_per_atom": 1.3, "centre_eV": -6.53, "lower_mark_eV": -10.5, "upper_mark_eV": -1.8}, "Ga 4p": {"electrons_per_atom": 1.8, "centre_eV": -5.25, "lower_mark_eV": -11.7, "upper_mark_eV": -1.3}, "Ge 4s": {"electrons_per_atom": 1.4, "centre_eV": -9.23, "lower_mark_eV": -12.6, "upper_mark_eV": -3.3}, "Ge 4p": {"electrons_per_atom": 2.6, "centre_eV": -4.91, "lower_mark_eV": -9.9, "upper_mark_eV": -1.5}}, "states_at_the_fermi_level_per_eV_per_atom": 0.19, "mean_states_per_eV_per_atom_in_ranges_from_the_fermi_level": {"−1.5 to 0 eV": 0.25, "−0.3 to 0 eV": 0.14, "0 to 0.3 eV": 0.22, "0 to 1.5 eV": 0.42}, "shares_at_the_fermi_level_percent": {"Ir 5d": 34, "Ge 4s": 27, "Ge 4p": 21, "Ga 4p": 14, "Ga 4s": 2, "the rest": 4}, "states_at_the_fermi_level_per_eV_per_atom_of_its_element": {"Ir 5d": 0.25, "Ga 4s": 0.012, "Ga 4p": 0.1, "Ge 4s": 0.1, "Ge 4p": 0.078}}, "ground_state": {"method": "r²SCAN", "program": "our DFT code", "energy_above_hull_meV_per_atom": 131, "magnetic_order": "none"}, "notes_on_the_results": {"notes": ["Within 1.5 eV of the Fermi level the density of states, per eV and atom and averaged over about 0.1 eV, is highest (0.68) at +0.75 eV. Within 1.5 eV of the Fermi level it is lowest (0.093) at −0.40 eV."]}, "run_times": {"this_property": ["Our DFT code, r²SCAN single point with density of states (8 atoms, 500 k-points, 2,916-point k-mesh for the density of states): 26 s on 16 vCPUs (AMD EPYC)."]}}